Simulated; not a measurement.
{"formula": "NbCoGe", "space_group": "F-43m", "property": "orbital make-up of the electronic states", "method": {"name": "r²SCAN, with Löwdin's projections of the states", "program": "our DFT code", "known_error": "In our tests on 61 crystals, our DFT code and VASP agreed within 0.05 eV on a centre and 1 point on a share nine times in ten, but another choice of orbitals often changes a share by 10 to 60% of itself, and typically moves a centre by 0.1 eV, or by 0.3 for an early metal's d and 0.7 for a metal's p."}, "notes": ["Our DFT code projects the states on free atoms' orbitals, made orthogonal by Löwdin's method, and our own script averages over energy, so counts and shares are approximate.", "A shell's centre is the mean energy of the middle 80% of its filled states, over all its element's atoms, and its marks are the means around their 10% and 90% points. Its count includes its share of the bonds, so a formally empty shell has one too.", "Energies are from the valence-band top, and states are counted down to −12 eV, or −17 for Nb 4d, Ge 4s and Ge 4p. A shell may have gaps between its marks, so its centre is a mean and needn't be a level. Weight in a distant band can pull a mark far out, and the centre too.", "The shares of the highest filled and the lowest empty state are means over any states that are degenerate with them. Those within 0.3 eV can differ, since a flatter band nearby can outweigh that state.", "The rest of the states lies in shells that aren't named, such as most elements' outer s, or in no orbital, as between the atoms. Most metals' empty p shells aren't projected on, so their neighbours' counts and shares take in part of that weight.", "The remaining notes are on the crystal's structure and ground state.", "In an intermetallic compound, boride, carbide or silicide of a transition metal, the gap in r²SCAN can be too wide as well as too narrow."], "values": {"filled_shells": {"Nb 4d": {"electrons_per_atom": 4.2, "centre_eV": -2.09, "lower_mark_eV": -5.4, "upper_mark_eV": -0.5}, "Co 3d": {"electrons_per_atom": 7.9, "centre_eV": -1.58, "lower_mark_eV": -3.3, "upper_mark_eV": -0.5}, "Ge 4s": {"electrons_per_atom": 1.3, "centre_eV": -8.84, "lower_mark_eV": -9.7, "upper_mark_eV": -5.7}, "Ge 4p": {"electrons_per_atom": 3.1, "centre_eV": -2.8, "lower_mark_eV": -4.6, "upper_mark_eV": -0.5}}, "shares_within_0.3_eV_of_the_valence_band_top_percent": {"Co 3d": 53, "Nb 4d": 23, "Ge 4p": 19, "the rest": 5}, "shares_within_0.3_eV_of_the_conduction_band_bottom_percent": {"Co 3d": 46, "Nb 4d": 41, "Ge 4p": 11, "the rest": 1}, "shares_of_the_highest_filled_state_percent": {"Co 3d": 63, "Nb 4d": 23, "Ge 4p": 8, "the rest": 5}, "shares_of_the_lowest_empty_state_percent": {"Nb 4d": 64, "Co 3d": 29, "Ge 4p": 6, "the rest": 1}}, "structure": {"cell": {"a": 5.67}, "sites": [["Nb", "4a", 0, 0, 0], ["Co", "4c", 0.25, 0.25, 0.25], ["Ge", "4b", 0.5, 0.5, 0.5]], "relaxed_in": "r²SCAN", "starting_structure": "a calculated one from the Alexandria database"}, "ground_state": {"method": "r²SCAN", "program": "our DFT code", "energy_above_hull_meV_per_atom": 0, "magnetic_order": "none"}, "run_times": {"this_property": ["Our DFT code, r²SCAN single point with density of states (3 atoms, 8×8×8 k-mesh, 17×17×17 k-mesh for the density of states): 12 s on 4 vCPUs (AMD EPYC)."]}}